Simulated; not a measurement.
{"material": "amorphous SiO₂/largely crystalline HfO₂ with an oxide layer of 50% Mo and 50% Tm", "family": "dipole layers between amorphous silica and largely crystalline hafnia", "design": {"dopant": "Mo", "codopant": "Tm", "share": 50}, "added_cations_1e14_per_cm2": {"Mo": 3.63, "Tm": 3.63}, "method": "Learned potentials made this structure. NEP89 quenched the two films, and PET-MAD relaxed them, and then, with every mass set to 25 u, melted the middle of the stack at 5000 K, held it at 3200 K for 4.5 ps, cooled it to 1400 K in 9 ps and then to 100 K, and relaxed it. r²SCAN in our DFT code at 500 eV (PAW, Γ point, dipole correction) then relaxed it for up to 12 steps, towards 0.12 eV/Å. Atoms tagged 0 stayed where the potentials put them, and those tagged 2 moved as one body. The undoped stacks' and crystalline oxides' values were calculated beforehand in our DFT code, with the same PAW files. A threshold shift is the vacuum step of a blank, which is the same stack with a layer of HfO₂, less this stack's. The learned potential is poor for open 4f shells, so it melted Lu in place of Tm, and only the DFT relaxation tells the two apart. There Tm is trivalent, with its 4f electrons held in the core, so their levels are left out of the gap.", "check_against_measurements": "This method missed its check: for six elements, differences between mean shifts were 0.32 V off, where 0.25 was allowed and predicting no change gives 0.44. That supports a large change's direction, and not its size. The other quantities are unchecked. No measured shift was compared for Mo. No measured shift was compared for Tm.", "limits": "There is no silicon channel, gate metal or fixed charge, and the layer was put at the interface by hand. The potentials have no explicit long-range electrostatics. PET-MAD's energies favour large dipoles more than r²SCAN's do, so it probably exaggerates differences between layers. The slab's free faces can set its gap. The melt's height is fixed by an assumed volume for each oxide, which the added thickness mostly repeats.", "note": "This is one small glass. Its step scatters from glass to glass by 0.6 to 1.2 V, depending on the layer, so only the mean of many is a prediction. A state's shares are as our DFT code divides it among the atoms, and another division would give other shares.", "caution": "Some of these results are doubtful; see the notes after them.", "zero_of_the_shifts": "The blank only adds HfO₂ to HfO₂, which should shift nothing, yet its vacuum step lies 0.26 ± 0.05 V from that of the stack with no layer, for an unknown cause. So the zero of these shifts is unsure by about that much, and those from the blank were mostly more negative than the measured ones. This layer's mean shift is negative from the blank and positive from the stack with no layer, so the calculation doesn't show which way it moves a threshold.", "threshold_shift_of_all_cells_V": {"mean": -0.023, "standard_error": 0.073, "cells": 126, "mean_from_the_stack_with_no_layer": 0.239}, "r2SCAN": {"vacuum_step_hafnia_less_silica_eV": -2.151, "slab_gap_eV": 1.87, "highest_filled_state_shares": {"O": 0.95, "Si": 0.02, "Hf": 0.0, "Mo": 0.0, "Tm": 0.03}, "lowest_empty_state_shares": {"O": 0.4, "Si": 0.0, "Hf": 0.04, "Mo": 0.55, "Tm": 0.0}, "threshold_shift_V": 0.65, "largest_force_left_eV_per_angstrom": 0.093, "dopants": {"Mo": {"effective_coordination_number": 4.21, "oxygen_bond_angstrom": 1.809, "share_of_its_oxygens_on_Si": 0.22, "share_of_its_oxygens_on_Hf": 0.44}, "Tm": {"effective_coordination_number": 4.95, "oxygen_bond_angstrom": 2.185, "share_of_its_oxygens_on_Si": 0.38, "share_of_its_oxygens_on_Hf": 0.43}}, "Si_O_Si_bridges": 43, "oxygens_on_one_Si": 10, "O_O_bonds": 0}, "structure_from_the_learned_potentials": {"cell_angstrom": [10.5, 10.5, 30.0], "elements": "O Si O O O O Si O O O Si O O O Si O O Si O Si O Si O O O Si O Si Si O Si Si O O O O Si O O O O O Si O O O O O Si Si Si Si O O O O O O O O Si O O Si Si Si O O Si O Si O O Hf O Hf Hf Hf Hf O Hf O Hf Hf O O Hf O Hf O Hf O Hf O O Hf O O O Hf O Hf O O O O O O O O O O Hf O O O O O O O O O O O Hf Hf Hf O Hf O O Hf O O O O Hf O Hf O Hf O O O O O O O O Mo O O O Tm O Mo Tm Tm Mo O O O O O O Tm Mo O O O", "tags": "01010000100110100100010101110100001000111101111011010101101111101001001111221122122112121211222211111221222112212122211112221221111212111222212111111111111111111111111111", "positions_angstrom": [[2.121, 7.28, 5.26], [6.107, 8.55, 9.981], [10.264, 1.556, 7.996], [4.983, 9.976, 20.954], [2.691, 8.242, 7.75], [8.355, 8.876, 6.815], [4.831, 10.38, 6.144], [0.05, 10.174, 6.035], [6.056, 8.551, 18.682], [6.27, 8.581, 8.383], [0.687, 0.964, 6.772], [2.583, 6.588, 12.079], [1.411, 2.478, 9.958], [10.127, 7.461, 5.632], [1.675, 7.743, 11.41], [0.096, 8.623, 8.047], [5.405, 4.219, 6.41], [6.211, 5.575, 9.924], [1.073, 3.748, 7.6], [0.381, 2.865, 8.755], [3.674, 9.359, 5.566], [8.721, 4.5, 10.402], [3.021, 3.514, 5.737], [10.272, 0.586, 14.688], [0.8, 4.905, 5.277], [6.626, 3.95, 12.219], [7.283, 5.261, 13.078], [5.127, 9.866, 13.964], [0.868, 6.426, 5.844], [7.652, 5.11, 9.363], [1.425, 3.586, 6.025], [3.498, 0.993, 8.367], [4.831, 1.484, 5.67], [4.603, 10.494, 7.737], [8.948, 0.006, 12.467], [6.742, 6.724, 6.653], [9.913, 8.779, 6.585], [4.023, 2.496, 7.969], [3.503, 0.654, 9.965], [1.027, 6.982, 17.544], [7.932, 3.441, 11.352], [9.178, 5.778, 11.34], [6.857, 8.356, 6.897], [5.644, 4.62, 11.092], [3.523, 4.561, 13.635], [9.811, 3.798, 9.499], [6.39, 7.056, 10.534], [1.055, 6.288, 7.463], [2.273, 5.216, 12.956], [8.431, 6.399, 12.661], [1.317, 7.613, 8.353], [7.696, 9.531, 12.329], [0.813, 2.128, 5.622], [2.213, 9.245, 11.258], [2.126, 0.716, 7.514], [4.275, 9.999, 12.564], [2.846, 1.99, 12.212], [6.137, 9.443, 5.901], [7.06, 9.563, 10.82], [1.268, 7.258, 9.926], [3.66, 9.933, 11.05], [9.38, 6.221, 13.967], [5.928, 2.926, 13.176], [5.452, 5.758, 7.024], [9.678, 1.224, 13.319], [3.242, 7.932, 6.232], [4.287, 6.706, 6.417], [4.564, 8.846, 10.279], [4.372, 2.923, 6.426], [5.309, 5.519, 8.63], [1.5, 2.586, 11.608], [8.036, 7.95, 12.589], [2.848, 1.57, 18.688], [9.503, 8.818, 20.493], [2.601, 3.403, 22.718], [4.351, 4.817, 23.204], [6.064, 3.85, 20.611], [1.137, 0.343, 19.08], [4.351, 10.064, 23.218], [6.106, 5.929, 22.924], [2.529, 8.279, 17.16], [9.6, 3.4, 22.722], [0.851, 4.815, 23.204], [2.819, 3.188, 20.072], [1.796, 10.235, 16.976], [2.601, 0.677, 22.922], [9.701, 3.357, 20.637], [4.35, 8.691, 24.69], [0.689, 5.776, 19.051], [7.847, 3.442, 24.677], [2.276, 8.026, 20.77], [7.624, 9.821, 21.009], [9.602, 2.149, 24.306], [2.6, 8.651, 22.734], [4.348, 3.445, 24.675], [0.852, 10.063, 23.218], [7.042, 3.573, 18.76], [0.088, 1.51, 17.667], [9.958, 8.305, 15.419], [1.093, 3.002, 16.887], [7.528, 1.992, 20.847], [7.853, 4.815, 23.208], [0.851, 6.249, 24.735], [7.937, 4.544, 21.129], [4.352, 1.006, 24.734], [6.098, 3.405, 22.72], [6.099, 8.652, 22.734], [2.446, 6.156, 19.907], [4.854, 2.08, 20.645], [0.852, 1.005, 24.736], [0.854, 3.444, 24.675], [9.906, 9.726, 18.773], [2.602, 7.396, 24.314], [8.026, 1.547, 16.713], [7.857, 6.249, 24.738], [9.601, 0.672, 22.927], [6.103, 0.678, 22.924], [0.758, 4.52, 21.025], [6.324, 0.806, 18.722], [2.049, 8.123, 15.084], [0.344, 7.297, 20.425], [9.602, 5.927, 22.92], [9.599, 8.649, 22.733], [4.351, 6.25, 24.734], [6.199, 8.099, 20.594], [7.85, 10.063, 23.22], [6.102, 2.153, 24.305], [4.322, 3.985, 18.886], [4.239, 5.958, 19.136], [0.871, 9.792, 21.059], [9.53, 4.617, 18.994], [2.602, 2.154, 24.304], [4.288, 7.493, 20.684], [2.6, 5.929, 22.919], [10.315, 4.115, 16.072], [8.157, 7.412, 19.998], [3.554, 0.839, 16.77], [7.852, 1.004, 24.74], [9.603, 7.395, 24.314], [0.852, 8.69, 24.69], [6.103, 7.398, 24.315], [4.234, 4.587, 21.17], [7.847, 8.689, 24.691], [2.376, 9.053, 19.114], [8.766, 2.464, 13.782], [0.246, 1.791, 12.234], [0.743, 2.011, 20.279], [1.293, 5.769, 14.21], [7.191, 4.126, 16.178], [6.822, 2.707, 17.154], [4.33, 9.513, 17.103], [7.372, 9.457, 16.502], [1.73, 4.055, 18.5], [7.782, 5.804, 18.604], [0.48, 7.982, 12.583], [6.017, 8.423, 16.792], [3.972, 2.544, 13.814], [9.592, 10.387, 16.484], [0.564, 7.476, 14.348], [4.456, 0.546, 14.863], [6.831, 6.821, 16.893], [5.284, 8.544, 14.976], [6.119, 5.919, 19.853], [6.653, 10.048, 13.459], [5.187, 2.212, 16.765], [8.783, 4.239, 14.709], [6.193, 0.809, 20.425], [2.594, 2.336, 15.754], [4.048, 6.966, 17.453], [1.393, 4.19, 12.035]]}, "structure_after_r2SCAN": {"cell_angstrom": [10.5, 10.5, 30.0], "elements": "O Si O O O O Si O O O Si O O O Si O O Si O Si O Si O O O Si O Si Si O Si Si O O O O Si O O O O O Si O O O O O Si Si Si Si O O O O O O O O Si O O Si Si Si O O Si O Si O O Hf O Hf Hf Hf Hf O Hf O Hf Hf O O Hf O Hf O Hf O Hf O O Hf O O O Hf O Hf O O O O O O O O O O Hf O O O O O O O O O O O Hf Hf Hf O Hf O O Hf O O O O Hf O Hf O Hf O O O O O O O O Mo O O O Tm O Mo Tm Tm Mo O O O O O O Tm Mo O O O", "tags": "01010000100110100100010101110100001000111101111011010101101111101001001111221122122112121211222211111221222112212122211112221221111212111222212111111111111111111111111111", "positions_angstrom": [[2.121, 7.28, 5.26], [6.095, 8.504, 9.958], [10.264, 1.556, 7.996], [5.342, 9.84, 20.604], [2.691, 8.242, 7.75], [8.355, 8.876, 6.815], [4.831, 10.38, 6.144], [0.05, 10.174, 6.035], [6.277, 8.44, 18.36], [6.27, 8.581, 8.383], [0.687, 0.964, 6.772], [2.578, 6.565, 12.049], [1.507, 2.527, 9.89], [10.127, 7.461, 5.632], [1.67, 7.727, 11.391], [0.096, 8.623, 8.047], [5.405, 4.219, 6.41], [6.225, 5.549, 9.904], [1.073, 3.748, 7.6], [0.381, 2.865, 8.755], [3.674, 9.359, 5.566], [8.768, 4.562, 10.407], [3.021, 3.514, 5.737], [10.459, 0.178, 14.407], [0.8, 4.905, 5.277], [6.667, 4.12, 12.251], [7.261, 5.493, 12.998], [5.266, 9.902, 13.763], [0.868, 6.426, 5.844], [7.648, 5.025, 9.348], [1.425, 3.586, 6.025], [3.498, 0.993, 8.367], [4.831, 1.484, 5.67], [4.603, 10.494, 7.737], [9.069, 0.062, 12.154], [6.742, 6.724, 6.653], [9.913, 8.779, 6.585], [4.023, 2.496, 7.969], [3.497, 0.601, 9.941], [1.31, 6.862, 17.304], [8.035, 3.592, 11.495], [9.198, 5.917, 11.235], [6.857, 8.356, 6.897], [5.648, 4.596, 11.081], [3.588, 4.637, 13.643], [9.84, 3.778, 9.558], [6.453, 7.026, 10.516], [1.055, 6.288, 7.463], [2.309, 5.208, 12.94], [8.478, 6.537, 12.577], [1.317, 7.613, 8.353], [7.773, 9.64, 12.181], [0.813, 2.128, 5.622], [2.235, 9.216, 11.267], [2.126, 0.716, 7.514], [4.405, 9.967, 12.396], [3.17, 2.201, 12.049], [6.137, 9.443, 5.901], [7.011, 9.584, 10.743], [1.266, 7.243, 9.915], [3.683, 9.848, 10.957], [9.438, 6.231, 13.842], [6.169, 3.138, 13.371], [5.452, 5.758, 7.024], [9.978, 1.038, 13.125], [3.242, 7.932, 6.232], [4.287, 6.706, 6.417], [4.524, 8.708, 10.199], [4.372, 2.923, 6.426], [5.309, 5.519, 8.63], [1.719, 2.587, 11.523], [8.107, 8.087, 12.552], [3.114, 1.443, 18.506], [9.794, 8.608, 20.162], [2.92, 3.233, 22.383], [4.67, 4.648, 22.869], [6.365, 3.741, 20.284], [1.391, 0.222, 18.832], [4.67, 9.895, 22.882], [6.424, 5.76, 22.588], [2.751, 8.2, 16.86], [9.919, 3.23, 22.387], [1.17, 4.645, 22.869], [3.028, 3.138, 19.758], [1.976, 10.163, 16.76], [2.92, 0.508, 22.586], [9.95, 3.179, 20.31], [4.669, 8.521, 24.354], [0.944, 5.654, 18.795], [8.166, 3.272, 24.341], [2.615, 7.859, 20.439], [7.971, 9.61, 20.689], [9.921, 1.979, 23.971], [2.919, 8.482, 22.399], [4.666, 3.276, 24.34], [1.171, 9.893, 22.882], [7.359, 3.369, 18.494], [0.242, 1.435, 17.443], [10.064, 8.104, 15.501], [1.118, 2.968, 16.611], [7.952, 1.782, 20.528], [8.172, 4.645, 22.872], [1.169, 6.08, 24.4], [8.226, 4.389, 20.828], [4.67, 0.836, 24.399], [6.417, 3.235, 22.385], [6.417, 8.483, 22.399], [2.766, 5.973, 19.571], [5.24, 1.94, 20.306], [1.17, 0.835, 24.4], [1.173, 3.274, 24.339], [10.189, 9.573, 18.483], [2.92, 7.226, 23.978], [8.207, 1.461, 16.282], [8.175, 6.079, 24.402], [9.92, 0.502, 22.591], [6.422, 0.508, 22.588], [1.082, 4.336, 20.694], [6.673, 0.73, 18.367], [2.166, 8.162, 14.836], [0.684, 7.127, 20.191], [9.921, 5.758, 22.584], [9.918, 8.479, 22.397], [4.67, 6.081, 24.398], [6.54, 7.936, 20.205], [8.168, 9.893, 22.884], [6.42, 1.983, 23.969], [4.551, 3.876, 18.546], [4.54, 5.853, 18.737], [1.172, 9.64, 20.745], [9.806, 4.477, 18.71], [2.921, 1.984, 23.968], [4.622, 7.333, 20.32], [2.919, 5.76, 22.584], [10.284, 4.135, 15.924], [8.497, 7.238, 19.501], [3.693, 0.778, 16.552], [8.17, 0.834, 24.404], [9.922, 7.226, 23.978], [1.17, 8.521, 24.354], [6.422, 7.228, 23.98], [4.548, 4.452, 20.844], [8.165, 8.52, 24.355], [2.663, 8.926, 18.823], [9.22, 2.332, 13.679], [0.658, 1.546, 12.144], [0.982, 1.86, 20.017], [1.329, 5.744, 14.203], [7.392, 4.093, 16.058], [7.017, 2.554, 16.882], [4.526, 9.466, 16.834], [7.541, 9.402, 16.211], [1.937, 3.921, 18.172], [8.055, 5.56, 18.039], [0.458, 7.968, 12.522], [6.194, 8.354, 16.458], [4.138, 2.633, 13.795], [9.748, 10.254, 16.292], [0.625, 7.446, 14.286], [4.543, 0.538, 14.658], [6.988, 6.758, 16.497], [5.449, 8.53, 14.674], [6.446, 5.748, 19.402], [6.784, 10.25, 13.317], [5.365, 2.147, 16.468], [8.862, 4.164, 14.412], [6.544, 0.682, 20.087], [2.674, 2.286, 15.566], [4.284, 6.896, 17.082], [1.418, 4.139, 12.074]]}, "notes_on_the_results": {"known_limit": "Where our DFT code holds a lanthanide's 4f shell in the core, it uses pslibrary's PAW files with an added f projector. That projector was set by agreement with VASP, so a repeat in VASP isn't wholly independent. "}, "run_times": ["melt and quench of 2 cells with the learned potential PET-MAD, 64 runs (170 atoms): 2,460 to 6,256 s each on 4 vCPUs (AMD EPYC, Intel Xeon).", "r²SCAN relaxation in our DFT code, 127 runs (170 atoms): 142 to 1,276 s each on 16 vCPUs (AMD EPYC, Intel Xeon).", "HSE06 single point in our DFT code, 4 runs (170 atoms): 620 to 1,234 s each on 16 vCPUs (AMD EPYC, Intel Xeon)."]}